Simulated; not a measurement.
{"formula": "LiFeBO3", "space_group": "P1", "property": "magnetic ordering temperature, exchange couplings and magnons", "method": {"name": "r²SCAN+U (U = 2.5 eV on Fe) fit to collinear orders' energies, with a classical Monte Carlo", "program": "The DFT code and UppASD 6.0.2", "known_error": "On oxides and fluorides with a U it was mostly too low, and came within a quarter of the measured ordering temperature for 7 of 9 in our first test but only 1 of 11 in a second, where it gave 0.1 to 2 times the measured one, and it was far too high for a ferromagnetic iodide."}, "notes": ["These values belong to the calculated collinear order, which may well not be the real one, and another order would have others.", "The couplings are from the energies of collinear orders, with the relaxed crystal held. 24 runs were made, in cells of up to 36 atoms. The k-meshes have 28 to 60 points.", "The model leaves out anisotropy, which can hold a collinear order against a small gain.", "The Curie–Weiss temperature is much rougher than an ordering temperature, and can have the wrong sign where couplings compete.", "A coupling's neighbours are the number of such pairs that an atom of its first site has, on average.", "With the same couplings, quantum spins S would have mean-field and Curie–Weiss temperatures (S + 1)/S times as large as these classical ones.", "With a U the couplings and magnons may still be too strong. Classical spins order too low, which can hide that in the temperature.", "An element's sites are numbered as they come in the structure.", "The remaining notes are on the crystal's structure and ground state.", "In our tests on oxides, the gap in r²SCAN with a U missed measured ones by 0.5 eV on average, and was about as often too wide as too narrow.", "r²SCAN+U can choose the wrong magnetic order, or give one to a crystal that really has none.", "With a U, an order of the d orbitals can distort a crystal far more than it really does."], "caution": "Some of these results are doubtful; see the notes after them.", "structure": {"cell": {"a": 3.123, "b": 8.057, "c": 8.065, "alpha": 60.19, "beta": 89.07, "gamma": 89.14}, "sites": [["Li", "1a", 0, 0, 0], ["Li", "1a", 0.0043, 0.2523, 0.4308], ["Li", "1a", 0.9684, 0.5698, 0.6852], ["Fe", "1a", 0.469, 0.2892, 0.0722], ["Fe", "1a", 0.4891, 0.6408, 0.3243], ["Fe", "1a", 0.5194, 0.8922, 0.7206], ["B", "1a", 0.0031, 0.6078, 0.039], ["B", "1a", 0.4906, 0.2744, 0.7048], ["B", "1a", 0.9772, 0.9408, 0.3708], ["O", "1a", 0.0123, 0.1367, 0.2645], ["O", "1a", 0.0447, 0.5212, 0.2348], ["O", "1a", 0.0578, 0.803, 0.9269], ["O", "1a", 0.4714, 0.4716, 0.6171], ["O", "1a", 0.4965, 0.1858, 0.5957], ["O", "1a", 0.5016, 0.1658, 0.9018], ["O", "1a", 0.9073, 0.5, 0.9546], ["O", "1a", 0.9422, 0.8353, 0.28], ["O", "1a", 0.9804, 0.8509, 0.567]], "relaxed_in": "r²SCAN+U (U = 2.5 eV on Fe)", "starting_structure": "a calculated one from the Materials Project"}, "values": {"curie_temperature_K": null, "mean_field_temperature_K": null, "curie_weiss_temperature_K": -5.2, "model_keeps_the_order": false, "magnon_bandwidth_meV": null, "mean_spins_with_what_they_induce_μB": {"Fe2": 4.0, "Fe3": 4.0, "Fe1": 4.0}, "chief_couplings": [{"pair": "Fe2–Fe2", "distance_Å": 3.12, "neighbours": 2, "spins": "parallel", "J_meV": 2.23}, {"pair": "Fe3–Fe3", "distance_Å": 3.12, "neighbours": 2, "spins": "parallel", "J_meV": 2.2}, {"pair": "Fe1–Fe1", "distance_Å": 3.12, "neighbours": 2, "spins": "parallel", "J_meV": 1.93}, {"pair": "Fe2–Fe1", "distance_Å": 4.23, "neighbours": 1, "spins": "parallel", "J_meV": -0.24}, {"pair": "Fe2–Fe1", "distance_Å": 4.57, "neighbours": 1, "spins": "parallel", "J_meV": -0.55}, {"pair": "Fe2–Fe1", "distance_Å": 5.18, "neighbours": 1, "spins": "parallel", "J_meV": -1.75}, {"pair": "Fe2–Fe1", "distance_Å": 5.24, "neighbours": 1, "spins": "parallel", "J_meV": -0.15}, {"pair": "Fe3–Fe1", "distance_Å": 4.24, "neighbours": 1, "spins": "opposed", "J_meV": -0.22}, {"pair": "Fe3–Fe1", "distance_Å": 4.58, "neighbours": 1, "spins": "opposed", "J_meV": -0.73}, {"pair": "Fe3–Fe1", "distance_Å": 5.16, "neighbours": 1, "spins": "opposed", "J_meV": -1.72}, {"pair": "Fe3–Fe1", "distance_Å": 5.22, "neighbours": 1, "spins": "opposed", "J_meV": -0.1}, {"pair": "Fe2–Fe3", "distance_Å": 4.24, "neighbours": 1, "spins": "opposed", "J_meV": -0.16}, {"pair": "Fe2–Fe3", "distance_Å": 4.56, "neighbours": 1, "spins": "opposed", "J_meV": -0.78}, {"pair": "Fe2–Fe3", "distance_Å": 5.24, "neighbours": 1, "spins": "opposed", "J_meV": -1.79}, {"pair": "Fe2–Fe3", "distance_Å": 5.24, "neighbours": 1, "spins": "opposed", "J_meV": -0.25}, {"pair": "Fe2–Fe3", "distance_Å": 5.43, "neighbours": 1, "spins": "opposed", "J_meV": 0.07}]}, "ground_state": {"method": "r²SCAN+U", "program": "dft", "energy_above_hull_meV_per_atom": 6, "magnetic_order": "ferrimagnetic", "kind_of_order_is_decided_in_this_method": false}, "notes_on_the_results": {"notes": ["They are fitted to E = −Σ J e·e over pairs of unit vectors, so a positive J favours parallel spins. There are 16 couplings, out to 5.4 Å, which take in those of longer bonds. The fit has no separate term for 4 bonds within that reach, the shortest at 5.30 Å, so their couplings are either missing or taken in by others. The model lacks a coupling between spins two steps apart along a row of neighbours, at 6.2 Å, which no order in a merely doubled cell can show. The fit misses the energies by 0.01 meV per spin, where those energies span 6.5 meV per spin.", "All of one atom's couplings add up to: Fe2 +4.68, Fe3 +10.1, Fe1 +3.95 meV. In such a sum each counts as positive where it favours this order. In the model, parallel spins lie 3.8 meV per spin above this order, with the structure held.", "Cooled in UppASD, the model ends in a spiral or canted state, 0.40 meV per spin below this order. That gain is 11.4% of the cooled state's energy. In that state the Fe2–Fe1 pairs at 5.18 Å that are parallel in this order have a mean cosine of −0.44, and the Fe2–Fe3 pairs at 5.24 Å that are opposed in this order have a mean cosine of −0.56.", "In a classical Monte Carlo (UppASD) the cooled state orders at 12 K, against 28 K in mean field. Since that state isn't the collinear order that was calculated, neither of its temperatures is given as a value. In a ferrimagnet the Curie–Weiss temperature describes only the susceptibility far above the transition, and says little about the transition itself.", "The remaining notes are on the crystal's structure and ground state.", "The crystal's relaxation began in space group P-6 with 18 atoms in the primitive cell, and didn't keep that symmetry.", "Another structure of this formula, one from the Materials Project in space group Cc, lies 5 meV per atom below the crystal.", "The lowest calculated mixture of competing phases rests on the fitted energy of Fe, with which that metal's compounds are usually off by 0.1 eV for each of its atoms, and seldom by over 0.3. Alloys and other metal-rich compounds of Fe are left out in r²SCAN+U, and one of them might lower the mixture.", "The magnetic order is undecided, since the lowest states are too close to rank with confidence."]}, "run_times": {"this_property": ["r²SCAN+U single point, 24 runs (spin-polarised): from 14 s (18 atoms, 60 k-points) to 72 s (36 atoms, 36 k-points) on 16 vCPUs (Intel Xeon), summing to 17 min.", "UppASD, classical Heisenberg Monte Carlo temperature scan with the model's ground state (3 spins and 16 couplings per cell, supercells of some thousands of spins): 28 s on 16 vCPUs (AMD EPYC).", "Together these used 4.7 vCPU-hours."]}}